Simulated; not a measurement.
{"film": "amorphous InGaZnO₄", "defect": "one added F", "series": "Added F atoms in amorphous InGaZnO₄, from site to site", "method": "Plane-wave PAW DFT in our DFT code, at the one k-point (¼, ¼, ¼) and at the film's own fixed lattice. r²SCAN found the structures, with the middle of a smooth cutoff at 330 eV in the searches and then at 540 eV. HSE06, DD-PBE0 and HISS are single points at those structures, at 510 eV. DD-PBE0 has 1/ε∞ = 0.276 of exact exchange, by the film's calculated ε∞, and HISS is a double range-separated hybrid. An even number of electrons was relaxed without spin, and then tested for a lower magnetic state in r²SCAN, but not in the hybrids. \"HSE06, relaxed\" is no single point, but has each structure converged again in HSE06. At each charge DFT relaxed starting structures about the site. Where a first round of those gave a form of the wanted sort, with an even number of electrons, a learned potential proposed more. The lowest form of that sort was taken, which needn't be the lowest in the cell. Where hops were searched, it then settled, step by step, into any lower minimum that it reaches with its charge kept, either over less than 0.2 eV or, if that minimum is no hop away, by a way no higher than its lowest hop. The film wasn't annealed about it. Only the ion F⁻ was searched, between the film's atoms or in the place of an O that it pushes out. The first starts lay within about 3.5 Å of the chosen O, and were followed wherever they relaxed to. A formation energy has the Fermi level at the same method's conduction edge, counts F from ½F₂ at rest, and has Kumagai and Oba's correction for a charge's images. The edges are from a 2×2×2 mesh through Γ. Electrons that spread over more than a quarter of the atoms are the band's, and give no value. Atoms' charges and spins, lengths and harmonic wavenumbers are r²SCAN's, the last with all but the defect's own atoms held. A free energy adds the ideal gases, those atoms' modes and an O₂'s spin states, less the chosen O's three modes for each O of the film that those atoms include or replace, and no other change in the film's vibrations or edges. To see whether the glass itself had relaxed, each of r²SCAN's forms was undone and relaxed, which can miss a gain. A form one hop away wasn't, and may include one. It's the end of a hop that was recorded, and others may end lower. In, Ga and Zn count as bonded to O, F or N within 2.65, 2.35 and 2.5 Å, and to Cl within 0.35 more. Two anions are bonded within 2.1 Å, or 2.3 with Cl. A metal's count of O leaves out an added O₂. Its bond to O is broken or made if it passes that length by 0.15 Å on both sides. Coordinates are in Å from the middle of the defect's anions, or from the O that has most of a lone hole, as are a form's distances to the chosen site and to other forms. The film's change leaves out any atom that is added or taken out, with its bonds.", "film's_making": "The film is modelled by 8 cubic, periodic and stoichiometric cells of 168 atoms, with no surface and no hydrogen of their own. A learned potential cooled each from a melt, at 10 K/ps from 1,900 to 700 K, at no pressure. r²SCAN relaxed the cells to zero pressure, though a cube keeps a shear stress of about 1 GPa, and aged them: it put a vacancy (neutral, and +2) or a proton at each O, or a hydride beside each metal atom, relaxed, undid that and relaxed again, and kept any form that was over 0.04 eV lower with no O–O or metal–metal bond. A wider search can still find lower ones. A sputtered or ALD film isn't made so, and its structure may differ.", "known_errors": "At 30 sites of ten such defects in three compositions, r²SCAN's search was repeated with up to twice the starts and other random shakes. Of their 55 forms, 51 kept their energy within 0.05 eV. The other four differed by 0.3 to 0.5 eV (20 to 35% of r²SCAN's mean gap), two each way, so a search can miss a lower form. In cells four times as large, relaxed again in r²SCAN at the lower cutoff and with no new search, 55 formation energies moved by 0.13 eV, and 39 levels by 0.12 (root mean squares; both about 9% of that gap). Those of charged added O, of two holes and of two trapped electrons moved by up to 0.5. At the same structures, 16 r²SCAN levels differed in VASP by 0.04 eV, and 47 formation energies by 0.08 (root mean squares; 3 and 6% of that gap).", "lab_check": "No energy or level of this defect in an amorphous film was compared with a measurement, so those and their trends with composition are unchecked. In crystals, the enthalpies of making ZnF₂ and GaF₃ from their metals' oxides and F₂, with O₂ given off, were compared with measured ones, at 298 K and with r²SCAN's harmonic modes. HSE06's were 2.5% off (0.05 eV for each F; a root mean square), within our bar of 0.2 eV, r²SCAN's and DD-PBE0's 3%, and HISS's 6%. HSE06's gap of amorphous InGaZnO₄ is 21% under measured ones, and DD-PBE0's and HISS's are 8 to 9% over.", "cell": {"atoms": "In24 Ga24 Zn24 O96", "side_Å": 12.75, "film's_density_g/cm³": 5.84}, "site": "cell 6, site 73, an O that was chosen at random, apart from its cell's others", "cell's_gap_eV": {"r²SCAN": 1.39, "HSE06": 2.47, "DD-PBE0": 3.43, "HISS": 3.43, "HSE06, relaxed": 2.52}, "calculated_static_permittivity_in_the_correction": 13.1, "charges": [{"charge": "−1", "starting_structures": "45", "it_is": "a fluoride ion", "its_anions": [{"atom": "F", "its_metals_(and_how_many_O_each_has)": "Zn at 1.96 Å (4 O), In at 2.11 Å (6 O), Zn at 2.38 Å (5 O)", "Bader_charge_e": -0.8}], "from_the_chosen_site_Å": 3.94, "film's_change": {"furthest_move": "O by 0.47 Å"}, "atoms_within_3.5_Å_xyz": "F 0.00 0.00 0.00; Zn -1.15 1.38 -0.78; In 1.51 -0.87 1.20; Zn -1.25 0.80 1.85; O -2.54 0.21 0.19; O 2.04 -1.22 -1.10; O -0.40 -0.97 2.44; O 0.60 2.40 -1.12; O 2.35 1.03 0.96; O -1.10 -2.27 -1.36; In 2.43 1.18 -1.12; O -1.23 2.58 0.90; O 0.74 -3.00 1.11; In 0.77 -3.19 -1.09", "its_own_atoms'_wavenumbers_cm⁻¹": [480, 234, 192], "formation_energy_eV": {"r²SCAN": -3.01, "HSE06": -2.96, "DD-PBE0": -3.42, "HISS": -3.65, "HSE06, relaxed": -3.0}, "of_which_the_images'_correction_in_r²SCAN_eV": 0.12, "to_add_for_a_free_energy_eV": {"against": "1 bar of F₂", "100 °C": 0.33, "250 °C": 0.45}}], "note_on_the_runs": "A run of rough relaxations has up to four, with the time of all and the steps of the longest.", "run_times": ["rough r²SCAN relaxations of a search, in our DFT code, 14 runs (168 to 169 atoms): 53 to 951 s each on 4 vCPUs (AMD EPYC, Intel Xeon).", "relaxations with a learned potential, and not DFT (169 atoms): 8 s on one shared H100.", "r²SCAN relaxation and single point, in our DFT code (169 atoms): 450 s on 8 vCPUs (Intel Xeon).", "single points in HSE06, DD-PBE0, HISS, with the search for lower states, in our DFT code (169 atoms): 42 s on one H100.", "HSE06 relaxation and single point, in our DFT code (169 atoms): 23 s on one H100.", "r²SCAN force constants by finite differences, in our DFT code, 2 runs (168 to 169 atoms): 172 to 236 s each on 8 vCPUs (AMD EPYC).", "the molecule F₂ in each method, with its modes, in our DFT code (2 atoms): 120 s on 8 vCPUs (AMD EPYC).", "r²SCAN relaxation and single point, in our DFT code (168 atoms): 17 s on one H100.", "single points in HSE06, DD-PBE0, HISS, with the search for lower states, in our DFT code (168 atoms): 39 s on one H200.", "HSE06 relaxation and single point, in our DFT code (168 atoms): 20 s on one H200.", "single points in r²SCAN, HSE06, DD-PBE0, HISS, with the search for lower states, in our DFT code (168 atoms): 146 s on one H100.", "single points in HSE06, with the search for lower states, in our DFT code (168 atoms): 40 s on one H100."]}